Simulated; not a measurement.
{"formula": "CaY", "space_group": "R-3m", "property": "electric field gradients and quadrupole couplings", "method": {"name": "r²SCAN", "program": "dft", "known_error": "In our tests on 74 crystals, none a known magnet or with a U, 83 quadrupole couplings lay typically 10% from the measured ones, but small ones can be far off, and in four salts with nearly degenerate d orbitals Fe's Mössbauer splittings were mostly 1.6 to 3 times too large."}, "notes": ["The gradients are for atoms at rest. Vzz is the tensor's principal value of largest size. A coupling is the size of eQVzz/h, for the isotope's tabulated quadrupole moment Q (Stone, IAEA, INDC(NDS)-0833, 2021).", "The gradients are those of the magnetic state, whose order, uneven filling of the orbitals or slight distortion can give a site a gradient or an asymmetry that the structure's symmetry forbids. Where it makes a site's atoms differ, the largest is given. An NQR line leaves out the hyperfine field of that order, which would split it.", "The remaining notes are on the crystal's structure and ground state.", "r²SCAN can give a metal moments that are too large, or that the real one lacks, and can choose the wrong order."], "caution": "Some of these results are doubtful; see the notes after them.", "values": {"sites": {"Ca": {"Vzz_1e21_V_per_m2": -0.96, "asymmetry": 0.0, "Vzz_axis": "along c", "isotope": "43Ca", "quadrupole_coupling_size_MHz": 0.949, "highest_NQR_line_MHz": 0.203}, "Y": {"Vzz_1e21_V_per_m2": 2.02, "asymmetry": 0.0}}}, "structure": {"cell": {"a": 3.743, "c": 37.012}, "sites": [["Ca", "6c", 0, 0, 0.2116], ["Y", "6c", 0, 0, 0.3713]], "relaxed_in": "r²SCAN", "starting_structure": "a calculated one from the Alexandria database"}, "ground_state": {"method": "r²SCAN", "program": "dft", "energy_above_hull_meV_per_atom": 45, "magnetic_order": "ferromagnetic", "kind_of_order_is_decided_in_this_method": false}, "notes_on_the_results": {"notes": ["At Y, a coarser mesh of k-points may change the gradient by up to a quarter, or by 0.04 × 10²¹ V/m² where it is small.", "The remaining notes are on the crystal's structure and ground state.", "The magnetic order is undecided, since the lowest states are too close to rank with confidence."]}, "run_times": {"this_property": ["r²SCAN single point with electric field gradients, 2 runs (4 atoms, spin-polarised): 32 s (3,125 k-points) and 88 s (6,912 k-points) on 16 vCPUs (AMD EPYC)."]}}